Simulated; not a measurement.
{"formula": "CsAlH4", "space_group": "Pnma", "property": "Seebeck coefficient against doping and temperature", "of": {"carriers": "holes"}, "method": {"name": "Boltzmann equation at a constant relaxation time, on HSE06's bands with spin–orbit coupling, as our own script fitted them to its levels and r²SCAN's", "program": "The DFT code and BoltzTraP2 26.3.1", "known_error": "In our only tests with gaps over 1 eV in r²SCAN, on three oxides and TiCoSb, whose gaps reach 2.2 eV, it fell short of all 14 measured coefficients, typically by a third. Our checks add no k-points between the lines that a note describes, so a value can occasionally be off by several times what they show, above all where many bands cross near an edge, as in a supercell."}, "notes": ["Each mass is that of one parabolic band with as many holes and the same conductivity or Seebeck coefficient.", "The values without an axis are for grains of all orientations side by side.", "While one sign of carrier conducts, the coefficient depends on how the relaxation time changes with energy, and not on its length. The second set of values has scattering in proportion to the density of states, which in doped crystals missed measurements by more, nearly always falling short, and sometimes had the wrong sign.", "Doping only moves the Fermi level in the static crystal's bands, which is crude at 10²¹ per cm³. Phonon drag and polarons are left out, and whether the crystal can be so doped or so heated isn't calculated.", "The remaining notes are on the crystal's structure and ground state.", "The gap in r²SCAN is typically 20 to 30% too narrow, by our tests."], "caution": "Some of these results are doubtful; see the notes after them.", "structure": {"cell": {"a": 9.949, "b": 6.029, "c": 7.882}, "sites": [["Cs", "4c", 0.1809, 0.25, 0.1621], ["Al", "4c", 0.065, 0.25, 0.6847], ["H", "4c", 0.1902, 0.25, 0.5521], ["H", "4c", 0.4194, 0.25, 0.9088], ["H", "8d", 0.0785, 0.0324, 0.8064]], "relaxed_in": "r²SCAN", "starting_structure": "a calculated one from the Materials Cloud three-dimensional crystals database, as copied in the data set Massive Atomic Diversity"}, "values": {"net_doping_per_cm3": [1e+18, 1e+19, 1e+20, 1e+21], "seebeck_coefficient_microvolt_per_K": {"300 K": [778, 580, 382, 186], "600 K": [829, 631, 432, 233], "900 K": [857, 659, 460, 261]}, "seebeck_coefficient_with_scattering_by_density_of_states_microvolt_per_K": {"300 K": [751, 553, 356, 169], "600 K": [818, 620, 421, 224], "900 K": [850, 651, 453, 254]}, "seebeck_coefficient_by_axis_microvolt_per_K": {"a": {"300 K": [761, 563, 365, 171], "600 K": [831, 633, 435, 238], "900 K": [866, 668, 470, 272]}, "b": {"300 K": [783, 585, 387, 192], "600 K": [828, 630, 431, 231], "900 K": [852, 653, 455, 255]}, "c": {"300 K": [783, 585, 386, 187], "600 K": [830, 631, 433, 233], "900 K": [860, 661, 463, 264]}}, "conductivity_over_relaxation_time_1e18_per_ohm_m_s": {"300 K": [0.0055, 0.055, 0.54, 5.1], "600 K": [0.0039, 0.039, 0.39, 3.7], "900 K": [0.003, 0.03, 0.3, 2.9]}, "conductivity_over_relaxation_time_by_axis_1e18_per_ohm_m_s": {"a": {"300 K": [0.0037, 0.037, 0.37, 3.2], "600 K": [0.0025, 0.025, 0.25, 2.3], "900 K": [0.002, 0.02, 0.2, 1.9]}, "b": {"300 K": [0.0083, 0.082, 0.82, 7.7], "600 K": [0.006, 0.06, 0.6, 5.7], "900 K": [0.0046, 0.046, 0.45, 4.3]}, "c": {"300 K": [0.0044, 0.044, 0.44, 4.2], "600 K": [0.0032, 0.032, 0.32, 3.0], "900 K": [0.0025, 0.025, 0.25, 2.4]}}, "fermi_level_below_the_valence_band_top_eV": {"300 K": [-0.18, -0.12, -0.06, 0.01], "600 K": [-0.41, -0.29, -0.17, -0.04], "900 K": [-0.65, -0.47, -0.29, -0.11]}, "conductivity_mass_in_electron_masses": {"300 K": [5.1, 5.2, 5.2, 5.6], "600 K": [7.2, 7.2, 7.2, 7.6], "900 K": [9.4, 9.4, 9.4, 9.8]}, "seebeck_mass_in_electron_masses": {"300 K": [9.1, 9.1, 9.0, 8.5], "600 K": [6.7, 6.7, 6.7, 6.4], "900 K": [5.6, 5.6, 5.5, 5.3]}, "highest_power_factor_over_relaxation_time_1e10_W_per_m_K2_s": {"300 K": 17, "600 K": 20, "900 K": 20}, "doping_at_that_power_factor_per_cm3": {"300 K": 1e+21, "600 K": 1e+21, "900 K": 1e+21}, "seebeck_coefficient_at_that_power_factor_microvolt_per_K": {"300 K": 186, "600 K": 233, "900 K": 261}, "gap_of_these_bands_eV": 6.2}, "ground_state": {"method": "r²SCAN", "program": "dft", "energy_above_hull_meV_per_atom": 0, "magnetic_order": "none"}, "notes_on_the_results": {"notes": ["The holes are so heavy that they may hop rather than move in bands, which the calculation assumes.", "The bands are r²SCAN's, corrected by a fit to HSE06's own levels at 53 k-points. Near the edges the fit misses a point that is left out of it by about 2 meV, on average.", "The bands have a gap of 6.20 eV, against a gap of 5.52 eV in r²SCAN with spin–orbit coupling.", "Within 0.3 eV of their top, the valence bands have maxima at a point near k = (0, 0.27, 0.31) (2 valleys), at Γ (one valley, 0.02 eV lower), at a point near k = (0, 0.25, 0.5) (2 valleys, 0.03 eV lower), at the zone-boundary point k = (0.5, 0.5, 0.5) (one valley, 0.13 eV lower) and further off at other points. Here k is in the reciprocal axes of the conventional cell. Valleys with a barrier of under 15 meV between them count as one. Where two bands cross, the interpolation can make the crossing look like a valley.", "The sums count the calculated bands' states within 1.2 eV of the band edges, with BoltzTraP2's limit on the Fermi function's argument (fd._FD_XMAX) set to 60. For the second set, our script finds the mean squared velocity at each energy in bins of 0.005 meV, on up to eight randomly shifted k-meshes.", "BoltzTraP2 interpolated the bands from 927 k-points that symmetry leaves distinct, and misses further points near the edges by about 1 meV. The crystal's lattice planes lie up to 9.9 Å apart, so each k-point near a band edge was put on a line of 16 across the zone, at right angles to those planes. As a check, the sums were repeated with lines of half as many, and with a Fourier series that is smoother from one line to the next, each time with other random shifts. That changes the given tables of Seebeck coefficients and conductivities by 2% or less, with a coefficient's size taken as at least 86 μV/K and at most 500.", "The highest power factor is sought among the dopings of 10¹⁷ to 10²¹ per cm³ that give the coefficient the carriers' own sign, and leave the Fermi level within 0.5 eV of the gap. At 300, 600 and 900 K it is still rising at one of those limits."]}, "run_times": {"this_property": ["r²SCAN+SOC single point with band energies, 5 runs (24 atoms, 24 k-points): from 9 s (bands at 6 k-points) to 72 s (bands at 124 k-points) on 16 vCPUs, summing to 2.6 min.", "Gaussian-process model of a hybrid's correction to the bands, 3 runs: 2 to 3 s each on 4 vCPUs, summing to 7 s.", "HSE06+SOC single point with band energies, 2 runs (24 atoms, 12 k-points, light settings): 1.9 min (bands at 20 k-points) and 4.4 min (bands at 27 k-points) on 16 vCPUs (Intel Xeon).", "r²SCAN+SOC single point with band energies, 5 runs (24 atoms, 24 k-points): from 69 s to 3.5 min (both of those: bands at 146 k-points) on 16 vCPUs (Intel Xeon), summing to 11 min.", "BoltzTraP2, band interpolation and Boltzmann transport, 3 runs (24 atoms, 20 bands): from 17 s to 27 s (both of those: 927 irreducible k-points) on 4 vCPUs (AMD EPYC), summing to 62 s.", "BoltzTraP2, band interpolation and search for valleys (24 atoms, 20 bands, 204 irreducible k-points): 2 s on 4 vCPUs (AMD EPYC).", "Together these used 5.3 vCPU-hours."]}}